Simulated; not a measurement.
{"formula": "Cs2NpCl4F2", "space_group": "C2/m", "property": "refractive index and optical absorption", "method": {"name": "r²SCAN+rVV10 by independent particles, moved to HSE06's gap, without excitons, local fields, phonons or spin–orbit coupling", "program": "dft", "known_error": "We have no test on magnets, and in our tests on 54 other crystals with direct gaps over 1.2 eV, it missed the refractive index measured below the gap by 3% on average."}, "notes": ["Spin–orbit coupling, which is left out, splits a partly filled f shell, and may change the gap and this spectrum markedly.", "The onsets share the error of HSE06's gap. We have no test on such magnets, and in our tests on four magnetic dioxides of actinides HSE06 missed the measured gap by 0.3 eV on average.", "Coordinates of k are in the reciprocal axes of the conventional cell.", "The remaining notes are on the crystal's structure and ground state.", "A partly filled 5f shell has several states in r²SCAN, and a calculation can end in one that is up to 0.1 eV per atom above the lowest, with another gap and another ranking of the magnetic orders. An order of the 5f electrons can distort a crystal far more here than it really does: in our tests it strained a cubic one by 3.5%.", "The ground state's moments on neptunium are the spins alone, without the orbital moments that spin–orbit coupling brings. The real moments on neptunium, and their order, may be quite different, or they may vanish.", "r²SCAN puts the filled 5f levels of neptunium too high and the empty ones too low, so the real gap may be much wider than r²SCAN's, as it was by 1.5 to 2 eV in our tests of three dioxides.", "With spin–orbit coupling a gap in r²SCAN+rVV10 is usually too narrow, so it needn't be nearer the real one than the gap without.", "r²SCAN+rVV10 can choose the wrong magnetic order, or give one to a crystal that really has none."], "caution": "Some of these results are doubtful; see the notes after them.", "structure": {"cell": {"a": 12.111, "b": 7.416, "c": 7.584, "beta": 127.18}, "sites": [["Cs", "4i", 0.2485, 0, 0.7066], ["Np", "2a", 0, 0, 0], ["Cl", "8j", 0.0336, 0.2507, 0.7884], ["F", "4i", 0.2108, 0, 0.2688]], "relaxed_in": "r²SCAN+rVV10", "starting_structure": "a calculated one, made by putting other elements into a structure from the Materials Project or the Crystallography Open Database and relaxing it with the learned potential PET-OMat"}, "values": {"refractive_index_at_long_wavelengths": 1.62, "electronic_permittivity": 2.63, "refractive_index_at_589_nm": 1.64, "refractive_index_at_589_nm_by_polarisation": {"nearly perpendicular to the bc plane": 1.6, "along b": 1.65, "at 5° from c": 1.66}, "birefringence_at_long_wavelengths": 0.052, "birefringence_at_589_nm": 0.058, "abbe_number": 51, "onset_of_direct_absorption_at_1_per_μm_eV": 4.03, "onset_above_band_gap_eV": 0.09, "onset_of_direct_absorption_at_10_per_μm_eV": 6.41, "direct_absorption_at_589_nm_per_μm": 0, "efficiency_of_an_ideal_solar_cell_0.5_μm_thick_by_direct_absorption_percent": 0.0}, "ground_state": {"method": "r²SCAN+rVV10", "program": "dft", "energy_above_hull_meV_per_atom": 48, "magnetic_order": "ferromagnetic", "kind_of_order_is_decided_in_this_method": false}, "notes_on_the_results": {"notes": ["Every transition is moved up by 2.06 eV, which makes the least direct gap 3.94 eV, as in HSE06. That is also its band gap.", "The transition across r²SCAN+rVV10's least direct gap, at the zone-boundary point k = (1, 0, −0.5), is forbidden or nearly so: its Kane energy 2|p|²/m is under 0.01 eV. No transition at that point up to 3.0 eV higher has a mean Kane energy of 1 eV.", "Some polarisation reaches 1 per μm at 4.01 eV, but from 4.10 to 5.50 eV none does, and only at 5.93 eV do they all. The first polarisation lies at 5° from c and the last perpendicular to the ab plane, 41° apart. In between, the strongest absorption falls back to 0.00 per μm, at 4.85 eV.", "Up to 11 eV, the mean ε₂, smoothed by 0.1 eV, has peaks of 1.0 at 6.6 eV, 1.6 at 7.4 eV and 2.3 at 9.6 eV.", "The shift exceeds the gap that it corrects, so the strength of the absorption near the edge is uncertain. Where that absorption is strong, the index is uncertain too, even at long wavelengths. In a magnet one shift for all transitions is crude, and those within an ion's own shell, which colour many such crystals, are missing. With Np, spin–orbit coupling could lower the edge by anything from almost nothing to about 1.2 eV, and no value from this spectrum is corrected for that. If p, d or f levels of Np form a band edge, spin–orbit coupling mixes them, which can brighten a weak or forbidden transition, though not one that parity forbids, and can shrink the spread between polarisations. r²SCAN+rVV10 misplaces the f levels of Np, so the transitions from or to them are unreliable.", "A weaker band lies below the main absorption, and the onset at 1 per μm may be either's.", "The remaining notes are on the crystal's structure and ground state.", "The crystal's relaxation began in space group I4/mmm with 9 atoms in the primitive cell, and didn't keep that symmetry.", "The magnetic order is undecided, since the lowest states are too close to rank with confidence."]}, "run_times": {"this_property": ["HSE06 single point with band energies, 2 runs (9 atoms, 3×3×3 k-mesh, bands at 7 k-points, spin-polarised): 1.9 to 4.0 min each on 16 vCPUs.", "PBEsol+U single point, 2 runs (9 atoms, 2×2×2 k-mesh, spin-polarised): 12 to 29 s each on 4 vCPUs (Intel Xeon).", "PBEsol+U search for the lowest filling of the orbitals (9 atoms, 2×2×2 k-mesh, spin-polarised, light settings): 1.7 min on 4 vCPUs (Intel Xeon).", "r²SCAN+rVV10 single point with independent-particle optics, 2 runs (9 atoms, 144 k-points, spin-polarised): 75 s (1 k-point for the optics, 30 empty bands) and 2.8 min (60 empty bands, k·p interpolation between the k-points) on 16 vCPUs.", "Together these used 2.8 vCPU-hours."]}}